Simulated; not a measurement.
{"formula": "CaMo2O4", "space_group": "Cmcm", "property": "Bader charges", "method": {"name": "r²SCAN+U (U = 2.7 eV on Mo), with Bader's analysis of the density", "program": "our DFT code", "known_error": "In our tests on over 100 crystals, our DFT code's and VASP's mean charges of an element differed by 0.01 e in the median, and by about 0.3 e at most, in perchlorates, where our DFT code's match a calculation with all the electrons."}, "notes": ["A Bader charge is not an oxidation state: in a salt it's usually smaller, and in an alloy it also counts how the atoms share the space.", "Our own script averages the atoms' charges, and gives any maximum of the density on a bond between two like atoms of a non-metal or metalloid to those atoms.", "The remaining notes are on the crystal's structure and ground state.", "The gap in r²SCAN+U may be too narrow, but a U on Mo or W can also open a gap in a crystal that is really a metal.", "r²SCAN+U can choose the wrong magnetic order, or give one to a crystal that really has none."], "caution": "The crystal's structure or ground state is in some doubt; see the notes after the results.", "structure": {"cell": {"a": 3.128, "b": 10.342, "c": 10.38}, "sites": [["Ca", "4c", 0, 0.1157, 0.25], ["Mo", "8f", 0, 0.3685, 0.0698], ["O", "4a", 0, 0, 0], ["O", "4c", 0, 0.457, 0.25], ["O", "8f", 0, 0.2673, 0.6121]], "relaxed_in": "r²SCAN+U (U = 2.7 eV on Mo)", "starting_structure": "a calculated one from the Materials Project"}, "values": {"mean_charges_e": {"Ca": 1.57, "Mo": 1.91, "O": -1.35}, "mean_basin_volumes_Å3": {"Ca": 11.1, "Mo": 12.3, "O": 12.1}}, "ground_state": {"method": "r²SCAN+U", "program": "our DFT code", "energy_above_hull_meV_per_atom": 31, "magnetic_order": "antiferromagnetic"}, "notes_on_the_results": {"notes": ["The remaining notes are on the crystal's structure and ground state.", "The crystal lies 31 meV per atom above another structure of this formula, one from the Materials Project in space group Pnma.", "In its magnetic order, a distortion strains the crystal by up to 0.3% and shifts atoms by up to 0.02 Å, which is averaged out in the structure that is given.", "A U works against bonds between atoms of Mo or W, and favours moments in their place. In this crystal, atoms of Mo or W have moments, and their polyhedra share edges or faces. Not all such neighbours really bond. But if these do, their moments, their couplings and the gap may be false, and a form with shorter bonds may be more stable. An oxide may also seem much more stable than it is: of 36 with such moments, the U lowered the energy above the hull in 28, and by over 100 meV per atom in 11."]}, "run_times": {"this_property": ["Our DFT code, r²SCAN+U single point with Bader charges (28 atoms, 126 k-points, spin-polarised): 38 s on 16 vCPUs (AMD EPYC)."]}}